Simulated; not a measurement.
{"film": "amorphous In–Ga–Zn oxide (In:Ga:Zn = 1:3:6)", "defect": "one added H", "method": "Plane-wave PAW DFT in VASP 6.6.1, with the potentials In_d, Ga_d_GW, Zn, O and H, at 450 eV, in a periodic amorphous cell of about 72 metal atoms, made self-consistent at the one k-point (¼, ¼, ¼). Each run begins with a rough one in PBEsol, which in a charged cell gives a BRMIX warning, as it starts from neutral atoms. Every run is a single point at a structure that r²SCAN relaxed in our DFT code, in a cell that a learned potential had quenched. A defect's structure is a minimum from a search about one site. It needn't be the lowest there, nor its charge the stable one. The cell has one defect for about 100 O, and a uniform background cancels any charge. Its O are matched to the perfect film's by the least movement, which also names any vacant site, and a distance from the defect is from the nearest of that site and its H. r²SCAN and LAK are meta-GGAs, and HSE06 is a screened hybrid. A shift is a core electron's binding energy, as XPS sees it, less its element's mean in the perfect cell. An initial-state shift has no hole, and is that of the depth of r²SCAN's 1s level, for the metals too. A shift with the hole comes from the cost in total energy of taking an electron from one atom's O 1s, In 3d, Ga 2p or Zn 2p shell and out of the cell, while the valence electrons relax, without spin, and the atoms and the other core electrons are held. That cost less the 1s level's depth is set against its mean over eight O, or two atoms of that metal, drawn at random from the perfect cell, and the difference is added to the initial-state shift. A defect's cell is aligned with the perfect one on the levels of the half of the atoms that lie furthest from the defect. The atoms described are any hydroxyl's O, the nearest metal to any H on metal and, where electrons are trapped, the nearby metal or pair of metals whose spheres gain most s electrons in r²SCAN. Beside an H, those must also match the metals that hold the electrons in our DFT code. If that leaves no O or no metal, the most changed one is added, which is that within 4 Å whose 1s level the defect moves most, up or down. In, Ga and Zn count as bonded to O within 2.65, 2.35 and 2.5 Å, and to H within 2.45, 2.2 and 2.25, and H to O within 1.3.", "film's_making": "The film is modelled by 8 cubic, periodic and stoichiometric cells of 154 atoms, with no surface and no hydrogen of their own. A learned potential cooled each from a melt, at 10 K/ps from 1,900 to 700 K, at no pressure. r²SCAN relaxed the cells to zero pressure, though a cube keeps a shear stress of about 1 GPa, and aged them: it put a vacancy (neutral, and +2) or a proton at each O, or a hydride beside each metal atom, relaxed, undid that and relaxed again, and kept any form that was over 0.04 eV lower with no O–O or metal–metal bond. A wider search can still find lower ones. A sputtered or ALD film isn't made so, and its structure may differ.", "known_errors": "An initial-state shift can have the wrong sign beside a defect: in our first 450 or so defects, r²SCAN's hole added 0.4 to 1.0 eV at a hydroxyl, and took 0.3 to 1.0 eV from a metal with trapped electrons, 0.2 ± 0.1 from a hydride's metal and 0.1 ± 0.2 from an O beside a vacancy. Beside a charged defect that was alone, with no free carriers, the shifts would be roughly 0.2 eV higher for each positive charge and lower for each negative one, which can be 100% of them, and that isn't added. The few drawn atoms leave the zero of the shifts with a hole unsure by about 0.04 eV, or 8% of a shift of 0.5 eV. In five defects' cells, a cutoff of 600 eV or four k-points moved r²SCAN's shifts by at most 0.01 eV, or 2% of their mean size. Between gases, such shifts were within about 5% of those of PySCF with all electrons, though each metal had only two or three gases. No larger cell was tried, and no second code has repeated a film.", "lab_check": "Against hydroxyls' measured O 1s shifts in eight crystalline hydroxides and oxyhydroxides, r²SCAN's were 14% (0.16 eV) off on average, mostly too small, which passes our bar of 25%. LAK's and HSE06's were 12% off. In amorphous InGaZnO₄, ZnGa₂O₄ and ZnAl₂O₄, seven separations of O 1s from a metal's line, less the same in that metal's own oxide, were 92% (0.23 eV) off in r²SCAN, which misses that bar, though the sources themselves scatter by 0.1 to 0.3 eV. The shifts of metal–metal bonds in GaSe and InSe had the right sign and were 33% too small, but are too few for a test. No shift at a vacancy or a hydride was checked.", "series": "XPS shifts: added H atoms in amorphous In–Ga–Zn oxide (In:Ga:Zn = 1:3:6)", "cell": {"name": "cell 1, site 88", "atoms_with_no_defect": "In7 Ga21 Zn42 O84", "side_Å": 12.53, "film's_density_g/cm³": 5.44}, "charge": "+1", "hydrogen_is": "a hydroxyl", "atoms_within_4_Å_of_the_defect_or_described_below,_by_their_numbers_in_this_cell,_xyz_in_Å": "H 154: 0.00 0.00 0.00; O 129: -0.32 -0.61 -0.72; O 91: 0.57 0.64 1.56; Zn 55: 1.11 -2.02 -0.83; Zn 65: -0.09 -1.00 2.26; Zn 44: -1.08 0.37 -2.21; Zn 30: -2.27 -1.34 -0.17; Ga 26: -0.03 2.41 1.46; O 117: -1.60 -1.96 1.55; O 122: -1.62 2.07 -1.84; O 99: 1.00 -3.09 0.75; O 88: -0.17 3.51 0.02; O 78: 3.30 1.09 -0.96; Zn 35: 2.32 1.15 2.58; O 137: 1.67 -0.02 -3.39; O 120: 2.99 -1.91 -1.36; O 152: -3.72 -0.38 0.68; Ga 23: 3.14 -0.26 -2.17; O 92: -1.68 2.57 2.30; Ga 8: -0.29 3.35 -1.87; O 128: 1.33 2.70 -2.53; Zn 40: -0.87 -3.70 1.03; O 70: 0.75 -2.90 -2.56; Zn 46: -3.35 1.11 1.87", "atoms": [{"line": "O 1s of atom 129", "is": "a hydroxyl's O", "neighbours_(and_how_many_O_each_metal_has)": "Zn at 1.94 Å (3 O), Zn at 2.01 Å (4 O), Zn at 2.15 Å (4 O); H at 0.994 Å", "from_the_defect_Å": 0.99, "in_the_perfect_film": "Zn at 1.83 Å (3 O), Zn at 1.90 Å (4 O), Zn at 1.96 Å (4 O)", "moved_from_there_Å": 0.23, "initial-state_shift_in_r²SCAN_eV": 1.49, "of_which_the_change_from_the_perfect_film_eV": 1.78, "shift_with_the_hole_eV": {"r²SCAN": 2.02, "LAK": 2.14, "HSE06": 2.11}}, {"line": "Zn 2p of atom 44", "is": "the most changed metal within 4 Å", "neighbours": "O at 1.82, 1.91 and 1.94 Å; nearest metal Zn at 2.87 Å", "from_the_defect_Å": 2.49, "in_the_perfect_film": "O at 1.83, 1.83 and 2.01 Å; nearest metal Zn at 2.79 Å", "moved_from_there_Å": 0.25, "initial-state_shift_in_r²SCAN_eV": 1.27, "of_which_the_change_from_the_perfect_film_eV": 0.55, "shift_with_the_hole_eV": {"r²SCAN": 1.15, "LAK": 1.15, "HSE06": 1.22}}], "other_atoms_within_4_Å": {"columns": "the atom (and its neighbours), its distance from the defect in Å, its initial-state shift in r²SCAN, and the change in that from the perfect film, in eV", "rows": ["O 91 (GaZn2) 1.78 0.41 0.52", "Zn 55 (4 O) 2.45 0.36 0.38", "Zn 65 (3 O) 2.47 0.78 0.30", "Zn 30 (4 O) 2.64 0.24 0.52", "Ga 26 (4 O) 2.81 0.13 0.13", "O 117 (Zn4) 2.97 0.05 0.23", "O 122 (GaZn2) 3.21 -0.13 0.12", "O 99 (Zn4) 3.33 0.10 0.16", "O 88 (Ga2Zn) 3.51 -0.26 -0.02", "O 78 (GaZn2) 3.61 -0.21 0.04", "Zn 35 (5 O) 3.65 0.41 0.15", "O 137 (InGa2) 3.78 0.89 0.07", "O 120 (GaZn3) 3.80 0.19 0.11", "O 152 (Zn4) 3.80 -0.33 0.08", "Ga 23 (4 O) 3.82 0.00 0.03", "O 92 (Ga2Zn2) 3.84 0.55 0.05", "Ga 8 (5 O) 3.85 -0.02 0.01", "O 128 (Ga2Zn) 3.93 0.06 0.02", "Zn 40 (4 O) 3.94 -0.16 0.04", "O 70 (InZn3) 3.94 0.39 0.15", "Zn 46 (4 O) 4.00 0.36 0.00"]}, "initial-state_shifts_in_r²SCAN_of_the_cell's_83_O_other_than_a_hydroxyl's": {"mean_change_from_the_perfect_film_of_the_12_within_4_Å_eV": 0.13, "greatest_eV": {"here": 1.01, "at_the_same_sites_in_the_perfect_film": 0.93}, "number_over_+0.8_eV": {"here": 3, "at_the_same_sites_in_the_perfect_film": 2}}, "rough_addition_to_the_shifts_beside_the_defect_if_it_were_alone,_with_no_background_or_free_carriers,_as_a_point_charge_in_the_film's_calculated_static_permittivity_eV": 0.23, "mean_seconds_for_one_hole_on_16_vCPUs,_with_the_last_two_starting_from_r²SCAN's_orbitals": {"the start in PBEsol": 201, "r²SCAN": 255, "LAK": 322, "HSE06": 2411}, "run_times": ["r²SCAN ground state, with core levels and field gradients, in VASP, 2 runs (154 to 155 atoms): 353 to 414 s each on 16 vCPUs (AMD EPYC, Intel Xeon).", "single points with a core hole in r²SCAN, then LAK, then HSE06, in VASP, 2 runs (155 atoms): 3,128 to 3,254 s each on 16 vCPUs (Intel Xeon).", "LAK ground state, with core levels and field gradients, in VASP (155 atoms): 923 s on 16 vCPUs (AMD EPYC).", "HSE06 ground state, with core levels and field gradients, in VASP (155 atoms): 2,246 s on 16 vCPUs (Intel Xeon)."]}